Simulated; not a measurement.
{"reaction": "InMe2(SiH3) → InMe2 + SiH3", "what": "Loss of SiH3 from dimethyl(silyl)indium as a radical, in the gas", "ligands": {"Me": "methyl", "SiH3": "silyl"}, "about": "Each species is calculated as one uncharged molecule in vacuum, in its lowest form found, whatever its form in a real solid, liquid or vapour. Molecules are chosen to fill series, and some have never been made.", "series": ["Loss of SiH3 from MMe2(SiH3) as a radical, in the gas", "Loss of X from InMe2X as a radical, in the gas", "Loss of SiH3 from In(SiH3)Z2 as a radical, in the gas"], "method": {"program": "The DFT code, in Gaussian basis sets, with all electrons and scalar relativity (X2C).", "structures": "Shapes, conformers and spins were searched with the learned potential OrbMol-v2. The lowest few of each spin were then relaxed in PBE0-D3(BJ), which also gave the harmonic vibrations. That used x2c-TZVPPall on C and H, and the energies' basis on other atoms.", "energies": "Single points on those structures, each with a search for lower electronic states, in x2c-TZVPPall (quadruple zeta from K on) with added diffuse functions, and with no counterpoise correction. Open shells are unrestricted, and so is a singlet where that lowers it. Each species has the spin that is lowest in ωB97M-V, which is the main method. ωB97M(2) is a double hybrid.", "CCSD(T)": "On restricted Hartree–Fock orbitals, in x2c-TZVPPall, plus MP2's change on going to x2c-QZVPPall with added diffuse functions. Hf to Hg instead have cc-pwCVTZ-PP and cc-pwCVQZ-PP, with core potentials. The valence is correlated, with any shells just under it, and the rest is frozen. It isn't extrapolated to a complete basis.", "thermal_terms": "An ideal gas at 1 bar, of rigid rotors with PBE0-D3(BJ)'s unscaled harmonic vibrations. The entropy of modes under about 100 cm⁻¹ is damped by Grimme's formula. Only one conformer counts, so entropies and free energies of floppy molecules are rough. All the methods share these terms, and the spin–orbit shift.", "charges_and_bond_orders": "Intrinsic charges and spin populations come from the DFT code's own form of intrinsic atomic orbitals, and bond orders are Wiberg–Mayer indices in similar orbitals.", "spin_orbit_coupling": "Its shift is that of self-consistent two-component PBE0, in a triple-zeta basis with spin–orbit core potentials on heavy atoms. A light degenerate radical has its first-order lowering instead, and a free F, Cl or Br atom has its hydride's shift plus that lowering (an atom's from the DFT code's built-in PBE atom)."}, "check_against_measurements": "This reaction counts as unchecked, as the check had too few cases like it. On 36 measured main-group bond enthalpies (nearly all to H, halogens or alkyls, and none of them to Ga or In), ωB97M-V is off by a mean of 10 kJ/mol (3.1%), and passes the marks that were set beforehand.", "check_of_the_search": "Of 139 random reactions that were searched again, with 2.5 times the effort and other random starts, 0 of 263 species and 2 of 32 saddles came out over 4 kJ/mol lower. The largest fall in a barrier was 41 kJ/mol (13%). The reaction enthalpies moved by a mean of 0.1 kJ/mol (0.04%). That leaves out 1 whose repeat hadn't ended.", "products_less_reactants": {"enthalpy_at_298_K_kJ_per_mol": {"ωB97M-V": 264.9, "PBE0-D3(BJ)": 253.5, "r²SCAN-D4": 240.2, "ωB97M(2)": 262.9, "CCSD(T)": 259.4}, "agreement": "The 5 values agree on its sign. They span 25 kJ/mol, or 9% of ωB97M-V's.", "its_parts_kJ_per_mol": {"ωB97M-V electronic energy": 274.0, "spin–orbit shift": 0.0, "PBE0-D3(BJ) zero-point energy": -10.6, "heating to 298 K": 1.5}, "PBE0-D3(BJ)_entropy_at_298_K_J_per_mol_K": 151, "ωB97M-V_Gibbs_energy_at_1_bar_kJ_per_mol": {"298 K": 220, "500 K": 188, "700 K": 156}, "D3(BJ)_dispersion's_part_of_PBE0's_value_kJ_per_mol": 5.8}, "the_broken_bond_in_PBE0-D3(BJ)": {"ligand": "SiH3", "distances_Å": {"In–Si": 2.586}, "bond_order": 0.92, "relaxed_force_constant_N_per_m": 114, "ligand's_intrinsic_charge_e": -0.16, "ligand's_Bader_charge_e": -0.2, "electronic_energy_to_part_the_unrelaxed_fragments_kJ_per_mol": 266, "their_relaxation_afterwards_kJ_per_mol": {"the rest": -1, "the ligand": -4}}, "ceilings_on_the_rate": {"method": "A rough ceiling, as no path was searched: the equilibrium constant, times the rate at which the two products would rejoin if every collision of hard spheres 5 Å across did so, and at most kT/h. A barrier to rejoining, a change of spin or the need to line up makes the real rate lower, perhaps by powers of ten. It's the forward rate alone, in the high-pressure limit, so a small molecule at a reactor's pressure can be far slower, and a surface far faster. The rates aren't checked against measurements, and an error of 10 kJ/mol changes one 8-fold at 300 °C. The methods share their entropies, whose error can be tenfold too, and isn't in the spread.", "200 °C": {"log10_of_the_rate_per_s": {"ωB97M-V": -11.3, "PBE0-D3(BJ)": -10.1, "r²SCAN-D4": -8.6, "ωB97M(2)": -11.1, "CCSD(T)": -10.7}, "spread_across_methods_in_powers_of_ten": 2.7, "in_ωB97M-V": {"set_by": "the products' parting", "ΔH_kJ_per_mol": 263, "log10_of_the_prefactor_of_exp(−ΔH/RT)_per_s": 17.7}}, "300 °C": {"log10_of_the_rate_per_s": {"ωB97M-V": -6.2, "PBE0-D3(BJ)": -5.2, "r²SCAN-D4": -4.0, "ωB97M(2)": -6.0, "CCSD(T)": -5.7}, "spread_across_methods_in_powers_of_ten": 2.3, "in_ωB97M-V": {"set_by": "the products' parting", "ΔH_kJ_per_mol": 262, "log10_of_the_prefactor_of_exp(−ΔH/RT)_per_s": 17.7}}, "400 °C": {"log10_of_the_rate_per_s": {"ωB97M-V": -2.6, "PBE0-D3(BJ)": -1.8, "r²SCAN-D4": -0.7, "ωB97M(2)": -2.5, "CCSD(T)": -2.2}, "spread_across_methods_in_powers_of_ten": 1.9, "in_ωB97M-V": {"set_by": "the products' parting", "ΔH_kJ_per_mol": 261, "log10_of_the_prefactor_of_exp(−ΔH/RT)_per_s": 17.6}}}, "species": [{"species": "InMe2(SiH3)", "name": "dimethyl(silyl)indium", "formula": "C2H9InSi", "spin": "singlet", "starts_relaxed": {"by the learned potential": 16, "by DFT, until clearly higher": 1}, "in_PBE0-D3(BJ)": {"bonds_to_the_centre": [{"ligand": "Me", "count": 2, "distances_Å": {"In–C": 2.164}, "bond_order": 0.86, "relaxed_force_constant_N_per_m": 185, "ligand's_intrinsic_charge_e": -0.32}, {"ligand": "SiH3", "count": 1, "distances_Å": {"In–Si": 2.586}, "bond_order": 0.92, "relaxed_force_constant_N_per_m": 114, "ligand's_intrinsic_charge_e": -0.16}], "angles_degrees": {"C–In–C": [117], "C–In–Si": [120, 122]}, "centre's_charge_e": {"intrinsic": 0.8, "Bader": 0.99}, "dipole_moment_D": 1.02, "highest_filled_level_eV": -6.87, "orbital_gap_eV": 5.31, "zero_point_energy_kJ_per_mol": 247.2, "entropy_at_298_K_J_per_mol_K": 406, "strongest_harmonic_infrared_bands_[cm⁻¹,km/mol]": [[742, 115], [852, 255], [2180, 91], [2189, 97], [2198, 107]], "atoms_Å": "In 0.000 0.000 0.000; C 0.478 -1.025 -1.845; H -0.379 -1.006 -2.519; H 1.302 -0.506 -2.341; H 0.776 -2.059 -1.672; C -0.994 1.915 -0.153; H -0.399 2.590 -0.771; H -1.153 2.375 0.821; H -1.961 1.785 -0.644; Si 0.615 -1.051 2.281; H 0.315 -0.172 3.445; H 2.066 -1.391 2.348; H -0.131 -2.326 2.490"}}, {"species": "InMe2", "name": "dimethylindium", "formula": "C2H6In", "spin": "doublet", "⟨S²⟩_in_ωB97M-V": 0.754, "starts_relaxed": {"by the learned potential": 16, "by DFT, until clearly higher": 1}, "in_PBE0-D3(BJ)": {"bonds_to_the_centre": [{"ligand": "Me", "count": 2, "distances_Å": {"In–C": 2.196}, "bond_order": 0.87, "relaxed_force_constant_N_per_m": 154, "ligand's_intrinsic_charge_e": -0.31}], "angles_degrees": {"C–In–C": [118]}, "centre's_charge_e": {"intrinsic": 0.63, "Bader": 0.77}, "centre's_intrinsic_spin_population": 0.71, "dipole_moment_D": 0.25, "highest_filled_level_eV": -4.88, "orbital_gap_eV": 2.68, "zero_point_energy_kJ_per_mol": 181.3, "entropy_at_298_K_J_per_mol_K": 340, "strongest_harmonic_infrared_bands_[cm⁻¹,km/mol]": [[467, 48], [718, 47], [3043, 39], [3134, 24], [3164, 14]], "atoms_Å": "In 0.000 0.000 0.000; C 1.225 0.946 -1.559; H 1.843 1.720 -1.097; H 1.878 0.186 -1.992; H 0.613 1.384 -2.345; C 0.968 -0.555 1.892; H 0.259 -0.539 2.718; H 1.372 -1.564 1.794; H 1.788 0.138 2.093"}}, {"species": "SiH3", "name": "silyl radical", "formula": "H3Si", "smiles": "[SiH3]", "spin": "doublet", "⟨S²⟩_in_ωB97M-V": 0.751}], "run_times": ["search over shapes, conformers and spins, with the learned potential OrbMol-v2, 3 runs (4 to 13 atoms): 11 to 44 s each on 4 vCPUs (AMD EPYC).", "PBE0-D3(BJ) relaxations and vibrations, in the DFT code, 3 runs (4 to 13 atoms): 9 to 111 s each on 4 vCPUs (AMD EPYC).", "single points in four functionals, with PBE0's charges and bond orders, in the DFT code, 3 runs (4 to 13 atoms): 11 to 92 s each on 4 vCPUs (AMD EPYC).", "PBE0 single points without and with spin–orbit coupling, in the DFT code, 3 runs (4 to 13 atoms): 4 to 22 s each on 4 vCPUs (AMD EPYC).", "CCSD(T) in a triple-zeta basis, and MP2 in a quadruple-zeta one, in the DFT code (13 atoms): 44 s on 16 vCPUs (AMD EPYC).", "CCSD(T) in a triple-zeta basis, and MP2 in a quadruple-zeta one, in the DFT code (9 atoms): 49 s on 8 vCPUs (AMD EPYC).", "CCSD(T) in a triple-zeta basis, and MP2 in a quadruple-zeta one, in the DFT code (4 atoms): 4 s on 4 vCPUs (AMD EPYC).", "PBE0-D3(BJ) single points of the two unrelaxed fragments, in the DFT code (9 atoms): 12 s on 4 vCPUs (AMD EPYC)."]}